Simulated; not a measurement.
{"material": "amorphous Si₅₀Al₂₅P₂₅ oxide", "nominal_atomic_percent": {"Al": 8.33, "O": 66.67, "P": 8.33, "Si": 16.67}, "how_its_cells_were_made": "The learned potential PET-MAD-S 1.6 cooled 6 melts of about 96 atoms (starting temperature 4000 to 4500 K) at 87 to 98 K/ps, with its pressure corrected to DFT's, to 45% of their starting temperature, and then to 300 K in a few ps. VASP, in r²SCAN+rVV10 without spin, then relaxed each glass's atoms and volume at 0 K. Springs kept the hot anions from pairing. So fast a quench leaves more disorder than a real glass has, and the composition may really crystallise or unmix.", "cell": "Number 2 of 6. One cell's values scatter about the glass's.", "atoms_in_the_cell": {"Al": 8, "O": 64, "P": 8, "Si": 16}, "structure": {"method": "A learned potential's quench, last relaxed in r²SCAN+rVV10 by our DFT code.", "cubic_cell_side_angstrom": 10.755, "positions_angstrom": {"Al": [[4.42, 1.11, 10.18], [4.99, 4.87, 10.4], [9.7, 1.51, 10.46], [3.33, 2.49, 4.18], [1.38, 6.07, 8.83], [10.67, 1.66, 6.9], [7.42, 5.28, 8.73], [3.6, 9.08, 9.39]], "O": [[2.95, 0.55, 4.66], [7.52, 7.04, 9.15], [2.09, 9.84, 8.91], [4.46, 3.65, 0.83], [2.19, 7.29, 4.96], [8.57, 10.7, 3.52], [10.37, 3.15, 10.44], [9.85, 2.64, 8.11], [6.65, 9.12, 7.51], [6.35, 5.69, 2.25], [6.84, 4.75, 10.65], [4.73, 10.66, 6.5], [0.33, 0.23, 3.55], [2.7, 1.28, 9.87], [0.23, 0.54, 9.7], [0.89, 8.85, 0.94], [7.7, 9.49, 9.8], [7.22, 3.43, 8.18], [9.23, 8.68, 7.83], [1.59, 7.14, 7.4], [8.75, 4.91, 1.92], [0.16, 6.36, 1.61], [7.28, 6.57, 4.71], [7.67, 5.69, 7.02], [4.17, 8.82, 4.6], [4.06, 5.95, 4.08], [5.9, 4.5, 5.33], [0.24, 8.51, 5.85], [7.98, 1.67, 9.9], [7.35, 10.07, 1.46], [2.03, 2.2, 3.08], [8.6, 8.67, 5.36], [4.08, 5.93, 6.64], [9.42, 7.03, 3.58], [1.47, 1.19, 7.65], [3.06, 5.64, 9.18], [2.54, 10.43, 2.21], [9.12, 4.88, 9.18], [6.72, 3.06, 1.82], [4.73, 2.64, 3.16], [9.46, 2.39, 3.37], [2.54, 7.82, 2.6], [0.43, 7.04, 9.88], [6.04, 10.69, 3.59], [9.19, 8.11, 0.75], [3.52, 8.97, 0.34], [5.52, 2.29, 9.49], [4.26, 7.85, 8.42], [4.84, 10.43, 9.12], [2.46, 9.32, 6.4], [8.49, 4.16, 4.99], [9.88, 0.13, 6.46], [4.99, 1.25, 1.09], [6.77, 0.98, 7.81], [4.59, 6.31, 0.59], [4.98, 7.73, 2.67], [10.66, 4.7, 3.71], [6.6, 7.72, 0.8], [0.72, 4.48, 8.56], [9.7, 0.84, 1.29], [5.46, 5.37, 8.77], [0.04, 2.76, 5.57], [7.42, 8.53, 3.28], [3.43, 3.68, 5.38]], "P": [[7.23, 10.12, 3.01], [5.57, 6.89, 1.59], [1.66, 8.0, 6.17], [5.19, 2.63, 1.72], [6.94, 2.15, 8.87], [10.18, 3.83, 9.06], [8.22, 7.67, 4.29], [1.61, 0.53, 9.04]], "Si": [[7.77, 8.8, 0.49], [4.35, 5.0, 5.36], [9.71, 9.32, 6.45], [2.41, 8.98, 1.49], [9.88, 3.48, 4.49], [9.96, 5.7, 2.68], [7.35, 5.12, 5.61], [7.27, 4.58, 1.43], [1.86, 0.63, 3.29], [3.65, 10.02, 5.5], [10.74, 7.59, 0.53], [3.59, 7.49, 3.79], [9.75, 0.91, 2.86], [7.77, 8.45, 8.52], [5.77, 10.44, 7.73], [4.22, 6.26, 8.2]]}}, "density": {"method": "The volume that VASP's r²SCAN+rVV10 gave after the learned potential's quench.", "known_error": "It was 4% from the measured density (root mean square) in 45 oxide glasses and dense films.", "g_per_cm3": 2.59}, "thermal_conductivity": {"method": "Calculated by the harmonic theory of Allen and Feldman, in r²SCAN+rVV10 without spin, by our plane-wave PAW DFT code. That relaxed the cell's atoms again at its volume, to 0.003 eV/Å, and found its force constants by perturbation theory, at 500 eV and Γ. They were interpolated to 4×4×4 wavevectors, with the long-ranged forces of the Born charges. A mode's diffusivity sums its couplings to the others by the heat flux, and we gave that sum's delta function a Gaussian's standard deviation of 1.6 meV, which is four spacings of the lower half of the modes. The modes have Bose–Einstein statistics, and the structure is frozen at every temperature. Anharmonicity, the long free paths of sound waves, any electrons' heat and a film's interfaces are left out.", "known_error": "It usually reads low, and it failed its check on films. For about 55 bulk oxide glasses at room temperature, it gave a median 0.8 of the measured value, and 0.65 to 1.1 for eight in ten. About a quarter of those were measured as diffusivities, which we multiplied by our own heat capacities. For 19 oxide and nitride films the median was 0.8 too, but that range was 0.5 to 1.6, and it predicted the changes between one laboratory's films no better than assuming none. In–Zn and In–Ga–Zn oxides read 0.45 to 0.75, and no oxide of Hf or Zr could be checked. Other temperatures are nearly unchecked, and the cold values can be much lower still, as Si₃N₄'s was at 100 K.", "at_300_k_w_per_m_k": 0.929, "along_x_y_and_z_at_300_k_w_per_m_k": [0.872, 0.957, 0.957], "by_temperature_w_per_m_k": {"100 K": 0.445, "150 K": 0.631, "200 K": 0.762, "250 K": 0.857, "300 K": 0.929, "400 K": 1.03, "500 K": 1.09, "600 K": 1.14}}, "dielectric_response": {"method": "Perturbation theory in r²SCAN+rVV10 by our DFT code, on a shifted 2×2×2 mesh, with the ions' part from the harmonic modes at Γ. One soft mode can dominate that part in a cell.", "known_error": "These weren't themselves checked against measurements. In 356 oxide cells both constants were a median 2% above those of a method in VASP, whose static constant erred by about 25% against measured oxides. That one was 1.6 to 1.8 times too high for five of nine films with much La or Zr, and only 0.4 to 0.6 of the four highest measured constants, those of Nb₂O₅, SrTa₂O₆, LaLuO₃ and a bismuth borate.", "electronic_dielectric_constant": 2.36, "static_dielectric_constant": 5.04, "mean_born_charges_e": {"Al": 2.86, "O": -1.62, "P": 3.48, "Si": 3.3}}, "run_times": ["r²SCAN+rVV10 relaxation, perturbation theory with a field and Allen–Feldman sums in our DFT code (96 atoms): 390 s on 16 vCPUs (AMD EPYC)."]}